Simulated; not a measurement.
{"material": "amorphous Si₄₈Ba₂₉Nb₂₃ oxide", "family": "optical oxide films and glasses", "design": {"base": "Si", "second": "Nb", "second_percent": 23, "third": "Ba", "third_percent": 29, "fourth": null, "fourth_percent": 0}, "nominal_atomic_percent": {"Ba": 10.27, "Nb": 8.14, "O": 64.6, "Si": 16.99}, "method": "One cell of this glass, which learned potentials quenched from the melt and DFT then relaxed. One cell's values scatter about the glass's. Springs kept the hot anions from pairing. So fast a quench leaves more disorder than a real glass has, and the composition may really crystallise or unmix. VASP then calculated the cells in r²SCAN+rVV10 at one k-point, without spin. A cell counts as relaxed if no force is over 0.15 eV/Å. A learned potential proposes how the ions follow a strain or a field, and directions in which it slides are pinned. That can leave one cell's modulus a fifth too high. The moduli are Voigt's averages, an upper bound. Neighbours are counted within 1.32 times the cation's usual distance to its three nearest anions, and their means are over the cations. The mean bond length averages each kind of bond's median. The formation energy is from the elements' crystals and molecules, whose runs had their own cutoff and k-meshes, with no correction. The electrons' responses are plain r²SCAN's. The spectrum is of independent electrons on a finer mesh, with the empty bands raised by HSE06's shift. Tauc's line is fitted where α is 30,000 to 200,000 per cm, and no gap is given where it ends well below the cells' lowest transitions. The index is at 633 nm, from ε∞ in a finite field, with that spectrum's dispersion.", "check_against_measurements": {"summary": "Against measurements on dense films and bulk glasses of oxides and oxynitrides, this method's mean error, and its root-mean-square error in a change, were: density 1% low and 5% (45 cases); Young's modulus 18% low and 21% (29 cases); index 1% high and 3% (34 cases); dielectric constant κ 3% low and 37% (76 cases); Tauc gap 13% low and 23% (31 cases, and 1 with no value). Over amorphous materials of all sorts, they were 1% high and 2% for 50 bond lengths, and 1% high and 13% for 53 coordination numbers. No formation energy or thermal conductivity was compared.", "properties": {"density": {"bar": "met", "least_change_taken_as_resolved": "12%"}, "Young's modulus": {"bar": "missed, with an error in a change of 21% (23% among films), against a bar of 11% and 64% for predicting no change", "least_change_taken_as_resolved": "26%"}, "refractive index": {"bar": "missed, with an error in a change of 4.1% among films, against a bar of 3.5% and 19% for predicting no change", "least_change_taken_as_resolved": "7%"}, "dielectric constant κ": {"bar": "missed, with an error in a change of 37% (45% among films), against a bar of 15% and 90% for predicting no change", "least_change_taken_as_resolved": "57%"}, "Tauc gap": {"bar": "missed, with an error in a change of 23%, against a bar of 9% and 39% for predicting no change", "least_change_taken_as_resolved": "26%"}, "mean bond length": {"bar": "missed, with an error in a change of 2.7% among films, against a bar of 2% and 22% for predicting no change", "least_change_taken_as_resolved": "4%"}, "mean coordination number": {"bar": "missed, with an error in a change of 13% (15% among films), against a bar of 10% and 69% for predicting no change", "least_change_taken_as_resolved": "17%"}}}, "atoms_in_the_cell": {"Ba": 10, "Nb": 8, "O": 62, "Si": 16}, "density_g_per_cm3": 4.057, "youngs_modulus_gpa": 57.648, "mean_coordination": 5.618, "mean_bond_length_angstrom": 2.239, "formation_energy_ev_per_atom": -3.085, "bulk_modulus_gpa": 46.967, "shear_modulus_gpa": 22.251, "failures": [], "structure_from_the_learned_potential": {"cubic_cell_side_angstrom": 11.367, "positions_angstrom": {"Ba": [[6.72, 7.773, 0.436], [11.246, 3.204, 3.607], [7.192, 4.469, 2.023], [6.595, 2.384, 8.314], [8.171, 9.521, 5.85], [11.076, 2.873, 7.987], [4.468, 10.758, 3.746], [0.633, 7.88, 8.242], [3.244, 5.906, 2.433], [11.151, 7.436, 4.483]], "Nb": [[9.488, 10.428, 10.135], [5.764, 0.326, 0.244], [8.923, 5.031, 10.046], [8.705, 1.442, 5.172], [2.812, 1.682, 6.666], [2.805, 9.477, 0.375], [4.222, 9.893, 8.376], [2.194, 5.061, 5.707]], "O": [[6.767, 1.959, 11.015], [0.687, 0.92, 1.931], [7.235, 5.583, 10.327], [3.735, 4.858, 4.905], [8.116, 5.294, 6.853], [1.207, 5.254, 4.108], [8.728, 1.029, 1.187], [4.187, 3.028, 7.295], [9.654, 2.893, 5.655], [2.401, 1.827, 8.875], [9.475, 7.471, 6.34], [3.733, 11.346, 7.403], [2.34, 4.51, 11.229], [0.945, 8.874, 0.16], [11.225, 4.707, 10.023], [6.413, 8.94, 4.079], [10.908, 0.022, 11.165], [3.627, 7.983, 0.805], [8.111, 2.359, 3.405], [11.005, 9.768, 2.362], [9.644, 9.017, 0.178], [7.273, 1.169, 6.199], [3.484, 1.384, 5.072], [8.394, 11.312, 3.688], [9.723, 5.329, 3.027], [1.982, 7.128, 5.878], [4.195, 7.622, 4.567], [8.962, 3.371, 0.108], [2.175, 10.176, 2.22], [6.891, 7.51, 7.681], [0.091, 9.456, 6.172], [8.847, 0.944, 9.902], [2.934, 9.523, 9.779], [6.468, 6.546, 5.303], [9.206, 5.989, 0.521], [9.995, 0.205, 5.93], [6.289, 0.821, 2.12], [4.577, 0.356, 9.871], [5.476, 8.67, 9.652], [8.739, 3.617, 8.889], [11.044, 7.294, 1.768], [1.109, 0.644, 6.698], [2.132, 0.379, 11.093], [8.114, 9.275, 9.244], [3.714, 8.539, 7.167], [4.769, 4.54, 0.893], [1.643, 3.225, 6.137], [6.121, 10.027, 7.698], [4.372, 10.603, 0.928], [2.838, 5.324, 7.664], [0.565, 11.361, 4.242], [2.627, 9.634, 5.007], [5.571, 5.194, 7.464], [10.971, 5.371, 6.766], [3.813, 2.316, 11.195], [9.559, 6.384, 8.76], [0.597, 2.521, 11.263], [4.437, 4.293, 9.583], [7.01, 10.509, 11.323], [5.87, 6.674, 2.732], [10.623, 10.074, 8.877], [0.212, 4.769, 1.275]], "Si": [[4.173, 4.517, 7.988], [10.328, 5.804, 1.642], [6.714, 8.806, 8.627], [0.697, 0.97, 0.295], [6.728, 6.124, 6.832], [0.199, 10.987, 5.824], [7.865, 0.963, 2.558], [0.739, 4.155, 11.208], [9.562, 6.072, 7.126], [0.806, 10.852, 2.746], [5.792, 7.469, 4.136], [3.896, 3.962, 11.078], [3.178, 1.245, 10.118], [10.972, 8.764, 1.06], [3.108, 8.282, 5.625], [8.42, 1.898, 11.18]]}}, "structure_relaxed_by_dft": {"cubic_cell_side_angstrom": 11.335, "positions_angstrom": {"Ba": [[6.628, 7.681, 0.399], [11.151, 3.185, 3.613], [7.166, 4.438, 2.046], [6.587, 2.515, 8.289], [8.227, 9.509, 5.882], [11.07, 2.777, 8.012], [4.475, 10.729, 3.751], [0.671, 7.772, 8.265], [3.211, 5.909, 2.472], [11.086, 7.466, 4.451]], "Nb": [[9.492, 10.384, 10.083], [5.802, 0.289, 0.232], [8.915, 5.012, 10.007], [8.659, 1.457, 5.197], [2.814, 1.679, 6.617], [2.816, 9.45, 0.371], [4.218, 9.895, 8.338], [2.06, 5.051, 5.72]], "O": [[6.784, 1.932, 10.969], [0.689, 0.938, 1.937], [7.195, 5.505, 10.228], [3.627, 4.87, 4.948], [8.074, 5.217, 6.857], [1.129, 5.254, 4.085], [8.753, 1.01, 1.179], [4.138, 3.051, 7.27], [9.583, 2.92, 5.684], [2.399, 1.826, 8.854], [9.4, 7.372, 6.255], [3.758, 0.014, 7.34], [2.324, 4.518, 11.238], [0.963, 8.825, 0.16], [11.211, 4.734, 9.993], [6.433, 8.922, 4.115], [10.909, 11.33, 11.136], [3.625, 7.934, 0.787], [8.108, 2.346, 3.397], [10.979, 9.738, 2.348], [9.626, 8.977, 0.156], [7.222, 1.181, 6.224], [3.469, 1.416, 5.004], [8.437, 11.271, 3.704], [9.633, 5.318, 3.02], [1.931, 7.123, 5.857], [4.197, 7.624, 4.595], [8.965, 3.364, 0.115], [2.177, 10.157, 2.206], [6.875, 7.48, 7.636], [0.024, 9.42, 6.165], [8.887, 0.945, 9.854], [2.941, 9.52, 9.748], [6.467, 6.477, 5.259], [9.161, 5.977, 0.498], [9.975, 0.258, 5.982], [6.326, 0.772, 2.11], [4.582, 0.361, 9.837], [5.469, 8.658, 9.601], [8.789, 3.572, 8.871], [10.998, 7.26, 1.763], [1.132, 0.612, 6.694], [2.164, 0.39, 11.094], [8.119, 9.272, 9.136], [3.644, 8.533, 7.162], [4.766, 4.584, 0.898], [1.581, 3.187, 6.113], [6.091, 9.984, 7.62], [4.409, 10.538, 0.925], [2.745, 5.326, 7.675], [0.527, 11.328, 4.24], [2.571, 9.61, 4.963], [5.506, 5.212, 7.427], [10.972, 5.33, 6.74], [3.826, 2.346, 11.161], [9.539, 6.358, 8.706], [0.596, 2.513, 11.195], [4.396, 4.332, 9.554], [7.058, 10.446, 11.25], [5.826, 6.675, 2.726], [10.65, 10.015, 8.845], [0.166, 4.725, 1.288]], "Si": [[4.108, 4.542, 7.96], [10.267, 5.783, 1.64], [6.704, 8.784, 8.568], [0.709, 0.969, 0.297], [6.708, 6.093, 6.8], [0.185, 10.955, 5.826], [7.9, 0.935, 2.559], [0.729, 4.148, 11.188], [9.536, 6.003, 7.08], [0.805, 10.83, 2.746], [5.789, 7.456, 4.141], [3.886, 3.991, 11.057], [3.192, 1.26, 10.099], [10.949, 8.731, 1.047], [3.066, 8.27, 5.613], [8.44, 1.883, 11.139]]}}, "run_times": ["melt and quench on the learned potential PET-MAD-S 1.6 (with VASP's single points, to correct its pressure), 6 runs (96 to 101 atoms): 7,395 to 8,312 s each on 4 vCPUs (AMD EPYC).", "r²SCAN+rVV10 relaxation in VASP, 6 runs (96 to 101 atoms): 372 to 4,023 s each on 16 vCPUs (AMD EPYC, Intel Xeon).", "r²SCAN response to a field in VASP, 4 runs (99 to 101 atoms): 1,097 to 2,994 s each on 16 vCPUs (AMD EPYC, Intel Xeon).", "r²SCAN response to a field in VASP (again, by damped steps, as the Born charges had missed their sum rule) (99 atoms): 2,328 s on 16 vCPUs (Intel Xeon).", "r²SCAN+rVV10 force constants in VASP, 4 runs (99 to 101 atoms): 609 to 949 s each on 16 vCPUs (AMD EPYC, Intel Xeon).", "r²SCAN+rVV10 elastic constants in VASP, 6 runs (96 to 101 atoms): 736 to 2,060 s each on 16 vCPUs (AMD EPYC, Intel Xeon).", "HSE06 levels in VASP, 4 runs (99 to 101 atoms): 222 to 356 s each on 16 vCPUs (AMD EPYC, Intel Xeon).", "r²SCAN optical spectrum in VASP, 4 runs (99 to 101 atoms): 771 to 1,338 s each on 16 vCPUs (AMD EPYC, Intel Xeon)."]}